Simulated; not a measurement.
{"formula": "AgInSe2", "space_group": "I-42d", "property": "the electronic and static permittivities, Born charges and optical vibrations at Γ", "method": {"name": "the dielectric response, starting from the crystal as relaxed in r²SCANh", "program": "our DFT code", "as_run": ["Our DFT code calculated the response to a field and the vibrations at Γ by perturbation theory in r²SCANh, for the relaxed crystal. The force constants come from a coarser k-mesh than usual, and are corrected by the change that r²SCAN shows between the two."], "in_general": "Perturbation theory gives the electronic permittivity and, except in most magnets, the Born charges. Where it can't take the ground state's functional, another stands in. Harmonic vibrations give the ions' part. Against measurements, r²SCAN's electronic permittivity was typically 5% off (HSE06's 2%), at worst 31% high or 66% low, and the top frequency 3%. Across 120 crystals, r²SCAN's static permittivity was typically 4% off below 20, and 21% above. Our DFT code gives the electrons' response and force constants. A repeat uses VASP. Our own scripts take slopes where runs give only forces or Berry phases, impose symmetry and sum rules, find the modes, and apply Gonze and Lee's formulas."}, "notes": ["Our DFT code calculated the response to a field and the vibrations at Γ by perturbation theory in r²SCANh, for the relaxed crystal. The force constants come from a coarser k-mesh than usual, and are corrected by the change that r²SCAN shows between the two."], "caution": "Some of these results are doubtful; see the notes after them.", "values": {"electronic_permittivity": null, "static_permittivity": null, "refractive_index": null, "birefringence": null, "lowest_optical_vibration_at_Γ_in_cm⁻¹": null, "highest_vibration_at_Γ_without_the_longitudinal_shift_in_cm⁻¹": null, "highest_vibration_at_Γ_with_the_longitudinal_shift_in_cm⁻¹": null}, "structure": {"cell": {"a": 6.149, "c": 11.837}, "sites": [["Ag", "4a", 0, 0, 0], ["In", "4b", 0, 0, 0.5], ["Se", "8d", 0.2589, 0.25, 0.125]], "relaxed_in": "r²SCANh", "starting_structure": "a measured one from the Crystallography Open Database"}, "notes_on_the_results": {"notes": ["This tool's values are printed only as calculated, and are too unsure to count as results. The response to a field didn't converge with the k-points of our usual mesh, and no finer one was run.", "Electronic permittivity ε∞, with the ions held: 6.68 in the plane of a and b and 6.71 along c, with a mean of 6.69. Well below the gap and above the vibrations, the mean gives a refractive index of 2.587, and the birefringence is 0.005, with the higher index for a field along c.", "Born charges in e, as means over directions: Ag +1.28, In +2.86, Se −2.07 (principal values −2.84, −1.85 and −1.52).", "Static permittivity, with the ions free and the cell held: 9.49 in the plane of a and b and 9.99 along c, with a mean of 9.66. Of the 2.97 that the ions add to the mean, 0.90 comes from the vibration at 198 cm⁻¹ (kinetic energy 50% Se and 49% In), 0.65 from that at 140 cm⁻¹ (69% Se and 24% Ag) and 0.43 from that at 148 cm⁻¹ (70% Se and 27% Ag). The lowest vibration that adds 0.1 or more is at 110 cm⁻¹ (53% Ag, 29% In and 17% Se), and adds 0.28. The polar vibrations' mean frequency, weighted by what each adds and taken over inverse squares, is 160 cm⁻¹. That leaves out those under 110 cm⁻¹, which together add only 0.06.", "Optical vibrations at Γ, without the longitudinal shift, in cm⁻¹: 26* (×2), 46*, 52, 64* (×2), 110* (×2), 128, 140*, 146, 148* (×2), 166, 193, 198* (×2), 204, 210*, 212* (×2). Those marked * are infrared-active. The lowest one's kinetic energy is 66% Ag and 27% Se, and the highest one's 69% Se and 31% In. With the field that a long polar wave brings, the highest frequency in any direction is 233 cm⁻¹."], "on_the_method": {"caveats": ["This tool's values are printed only as calculated, and are too unsure to count as results."]}}, "run_times": {"this_calculation": ["Our DFT code, r²SCANh DFPT Γ-point phonons with their ground state (8 atoms, 3×3×3 k-mesh): 5.9 min on 16 vCPUs (Intel Xeon).", "Our DFT code, r²SCAN DFPT Γ-point phonons with their ground state (8 atoms, 3×3×3 k-mesh): 2.3 min on 4 vCPUs (AMD EPYC).", "Our DFT code, r²SCAN DFPT Γ-point phonons with their ground state (8 atoms, 200 k-points): 3.4 min on 16 vCPUs (AMD EPYC).", "Our DFT code, r²SCANh single point (8 atoms, 32 k-points): 37 s on 16 vCPUs (AMD EPYC).", "Our DFT code, r²SCANh DFPT permittivity and Born charges with their ground state (8 atoms, 32 k-points): 4.0 min on 16 vCPUs (AMD EPYC).", "Together these used 3.8 vCPU-hours."]}}